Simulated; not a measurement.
{"formula": "CuInAl4S8", "space_group": "R3m", "property": "electric field gradients and quadrupole couplings", "method": {"name": "r²SCAN", "program": "dft", "known_error": "In our tests on 74 crystals, 83 quadrupole couplings of various elements lay typically 10% from the measured ones, and within 25% four times in five, though small ones can be far off."}, "notes": ["The gradients are for atoms at rest. Vzz is the tensor's principal value of largest size. A coupling is the size of eQVzz/h, for the isotope's tabulated quadrupole moment Q (Stone, IAEA, INDC(NDS)-0833, 2021). A site's number counts its element's sites in the structure's order.", "Spin–orbit coupling is left out, which can move the gradients at and beside In. In our tests it moved some heavy elements' by next to nothing, and Bi's in Bi₂Se₃ by over half.", "The remaining notes are on the crystal's structure and ground state.", "r²SCAN puts Cu's and Ag's filled d levels too high, so such a compound's gap is typically 0.6 to 1.1 eV too narrow, and can close."], "caution": "Some of these results are doubtful; see the notes after them.", "values": {"sites": {"Cu": {"Vzz_1e21_V_per_m2": -0.49, "asymmetry": 0.0, "Vzz_axis": "along c (towards a neighbouring S)", "isotope": "63Cu", "quadrupole_coupling_size_MHz": 2.58, "highest_NQR_line_MHz": 1.29}, "In": {"Vzz_1e21_V_per_m2": 0.043, "asymmetry": 0.0, "isotope": "115In", "quadrupole_coupling_size_MHz": 0.797, "highest_NQR_line_MHz": 0.133}, "Al1": {"Vzz_1e21_V_per_m2": -0.21, "asymmetry": 0.0, "isotope": "27Al", "quadrupole_coupling_size_MHz": 0.74, "highest_NQR_line_MHz": 0.222}, "Al2": {"Vzz_1e21_V_per_m2": 0.52, "asymmetry": 0.93, "isotope": "27Al", "quadrupole_coupling_size_MHz": 1.84, "highest_NQR_line_MHz": 0.493}, "S1": {"Vzz_1e21_V_per_m2": 0.91, "asymmetry": 0.0, "isotope": "33S", "quadrupole_coupling_size_MHz": 1.53, "highest_NQR_line_MHz": 0.765}, "S2": {"Vzz_1e21_V_per_m2": 6.76, "asymmetry": 0.0, "isotope": "33S", "quadrupole_coupling_size_MHz": 11.3, "highest_NQR_line_MHz": 5.67}, "S3": {"Vzz_1e21_V_per_m2": 5.87, "asymmetry": 0.16, "isotope": "33S", "quadrupole_coupling_size_MHz": 9.84, "highest_NQR_line_MHz": 4.94}, "S4": {"Vzz_1e21_V_per_m2": -0.57, "asymmetry": 0.95, "isotope": "33S", "quadrupole_coupling_size_MHz": 0.95, "highest_NQR_line_MHz": 0.542}}}, "structure": {"cell": {"a": 7.128, "c": 17.661}, "sites": [["Cu", "3a", 0, 0, 0], ["In", "3a", 0, 0, 0.3699], ["Al", "3a", 0, 0, 0.7504], ["Al", "9b", 0.1571, 0.8429, 0.21], ["S", "3a", 0, 0, 0.1311], ["S", "3a", 0, 0, 0.6179], ["S", "9b", 0.1605, 0.8395, 0.4658], ["S", "9b", 0.1705, 0.8295, 0.9499]], "relaxed_in": "r²SCAN", "starting_structure": "a calculated one from the Materials Project"}, "ground_state": {"method": "r²SCAN", "program": "dft", "energy_above_hull_meV_per_atom": 29, "magnetic_order": "none"}, "notes_on_the_results": {"notes": ["By Löwdin's projections, Cu's d orbitals hold 9.81 electrons, and dxy + dx²−y² − (dxz + dyz)/2 − dz² is 0.00, with z along the axis of Vzz. These counts move charge from anions to cations, so they compare only between sites with like neighbours, and to about 0.03 electron. A positive imbalance makes Vzz more positive, but uneven p orbitals, which aren't counted, often outweigh it.", "Where the asymmetry is near 1, Vzz's sign and axis say little."]}, "run_times": {"this_property": ["r²SCAN single point with electric field gradients (14 atoms, 196 k-points): 16 s on 4 vCPUs (AMD EPYC).", "r²SCAN single point (14 atoms, 196 k-points): 22 s on 4 vCPUs (AMD EPYC).", "Together these used 2.5 vCPU-minutes."]}}